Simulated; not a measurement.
{"formula": "Ba2Zn4Ge3Si", "space_group": "P-4m2", "property": "Bader charges", "method": {"name": "r²SCAN, with Bader's analysis of the density", "program": "our DFT code", "known_error": "In our tests on over 100 crystals, our DFT code's and VASP's mean charges of an element differed by 0.01 e in the median, and by about 0.3 e at most, in perchlorates, where our DFT code's match a calculation with all the electrons."}, "notes": ["Sites are numbered by element in the order of the structure's list, and are given only where an element's atoms differ by 0.05 e or more.", "A Bader charge is not an oxidation state: in a salt it's usually smaller, and in an alloy it also counts how the atoms share the space.", "Our own script averages the atoms' charges, and gives any maximum of the density on a bond between two like atoms of a non-metal or metalloid to those atoms.", "Electrons between the atoms, as in an electride, count as an atom's unless the density has a maximum there."], "values": {"mean_charges_e": {"Ba": 1.23, "Zn": 0.09, "Ge": -0.76, "Si": -0.53}, "charges_of_unlike_sites_e": {"Zn1": 0.15, "Zn2": 0.15, "Zn3": 0.03, "Ge1": -0.5, "Ge2": -0.89}, "mean_basin_volumes_Å3": {"Ba": 25.2, "Zn": 16.7, "Ge": 24.4, "Si": 22.8}}, "structure": {"cell": {"a": 4.47, "c": 10.661}, "sites": [["Ba", "2g", 0, 0.5, 0.2484], ["Zn", "1a", 0, 0, 0], ["Zn", "1b", 0.5, 0.5, 0], ["Zn", "2g", 0, 0.5, 0.6264], ["Ge", "1c", 0.5, 0.5, 0.5], ["Ge", "2g", 0, 0.5, 0.8696], ["Si", "1d", 0, 0, 0.5]], "relaxed_in": "r²SCAN", "starting_structure": "a calculated one from the Alexandria database"}, "ground_state": {"method": "r²SCAN", "program": "our DFT code", "energy_above_hull_meV_per_atom": 24, "magnetic_order": "none"}, "run_times": {"this_property": ["Our DFT code, r²SCAN single point with Bader charges (10 atoms, 432 k-points): 42 s on 4 vCPUs (AMD EPYC)."]}}